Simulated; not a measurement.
{"material": "amorphous Si₄₁H₃₂C₂₇ at 2.045 g/cm³", "family": "covalent amorphous films", "design": {"base": "Si", "second": "C", "second_percent": 27, "third": "H", "third_percent": 32, "fourth": null, "fourth_percent": 0, "packing": 90}, "nominal_atomic_percent": {"C": 27.0, "H": 32.0, "Si": 41.0}, "method": "One cell of this glass, which learned potentials quenched from the melt and DFT then relaxed. One cell's values scatter about the glass's. Springs hindered gas molecules from forming while it was hot, and where there is Si they also hinder any O from bonding to C or H. The density is an input. So fast a quench leaves far more dangling bonds than a real film has, and the composition may really crystallise or unmix. VASP then calculated the cells in r²SCAN+rVV10 at one k-point, without spin. A cell counts as relaxed if no force is over 0.15 eV/Å. A learned potential proposes how the ions follow a strain or a field, and directions in which it slides are pinned. That can leave one cell's modulus a fifth too high. The moduli are Voigt's averages, an upper bound. Neighbours are counted within 0.4 Å of the sum of their covalent radii but not across four-membered rings, and their means are over the atoms other than hydrogen. The mean bond length averages each kind of bond's median, and leaves out bonds to hydrogen. The formation energy is from the elements' crystals and molecules, whose runs had their own cutoff and k-meshes, with no correction. The electrons' responses are plain r²SCAN's. The spectrum is of independent electrons on a finer mesh, with the empty bands raised by HSE06's shift. The index is at 633 nm, from ε∞ in a finite field, with that spectrum's dispersion. A defect's absorption can pull a cell's index below √ε∞.", "check_against_measurements": {"summary": "Against measurements on deposited films, at their measured densities, this method's mean error, and its root-mean-square error in a change, were: Young's modulus 15% high and 31% (9 cases, and 4 with no value); index 31% high and 76% (10 cases, and 7 with no value); dielectric constant κ 4% low and 23% (13 cases, and 1 with no value). Over amorphous materials of all sorts, they were 1% high and 2% for 50 bond lengths, and 1% high and 13% for 53 coordination numbers. The index did no better than predicting no change. No formation energy or thermal conductivity was compared.", "properties": {"Young's modulus": {"bar": "missed, with an error in a change of 31%, against a bar of 22% and 143% for predicting no change", "least_change_taken_as_resolved": "37%"}, "dielectric constant κ": {"bar": "missed, with an error in a change of 23%, against a bar of 15% and 40% for predicting no change", "least_change_taken_as_resolved": "27%"}, "mean bond length": {"bar": "missed, with an error in a change of 2.7% among films, against a bar of 2% and 22% for predicting no change", "least_change_taken_as_resolved": "4%"}, "mean coordination number": {"bar": "missed, with an error in a change of 13% (15% among films), against a bar of 10% and 69% for predicting no change", "least_change_taken_as_resolved": "17%"}}, "failed": {"refractive index": "an error in a change of 76%, against a bar of 3.5% and 18% for predicting no change"}}, "caution": "Some of these results are doubtful; see the notes after them.", "atoms_in_the_cell": {"C": 35, "H": 42, "Si": 53}, "density_g_per_cm3": 2.045, "youngs_modulus_gpa": 96.302, "mean_coordination": 3.955, "mean_bond_length_angstrom": 1.947, "formation_energy_ev_per_atom": 0.084, "pressure_gpa": -2.198, "static_dielectric_constant": 7.491, "refractive_index": 2.441, "bulk_modulus_gpa": 50.424, "shear_modulus_gpa": 40.748, "electronic_dielectric_constant": 5.306, "hse06_gap_between_levels_at_gamma_ev": 1.933, "failures": [], "structure_from_the_learned_potential": {"cubic_cell_side_angstrom": 11.658, "positions_angstrom": {"C": [[0.482, 3.446, 8.615], [8.447, 2.299, 6.862], [6.402, 0.381, 5.804], [2.306, 8.925, 7.882], [5.743, 3.343, 5.72], [9.706, 10.088, 10.302], [10.389, 1.296, 9.16], [5.404, 0.882, 10.92], [3.638, 5.226, 4.456], [4.256, 11.082, 7.229], [6.399, 11.338, 1.877], [3.711, 11.147, 4.142], [6.829, 4.824, 8.179], [3.116, 10.67, 10.064], [3.576, 4.442, 7.794], [1.145, 4.677, 5.95], [5.084, 4.113, 10.548], [2.84, 2.223, 10.24], [6.734, 2.913, 1.316], [1.846, 2.578, 3.647], [11.469, 1.99, 6.097], [0.604, 8.382, 10.348], [1.328, 0.286, 8.209], [7.494, 0.005, 8.584], [7.825, 1.68, 3.894], [0.765, 11.461, 11.17], [3.273, 0.459, 1.152], [0.992, 5.446, 3.001], [9.622, 11.488, 6.347], [10.988, 8.991, 7.567], [2.925, 1.97, 6.057], [4.837, 1.762, 3.37], [5.42, 2.152, 8.163], [1.259, 10.924, 5.789], [3.618, 3.844, 1.544]], "H": [[8.371, 7.067, 7.906], [4.755, 7.798, 4.443], [2.11, 4.85, 10.119], [6.389, 7.05, 6.566], [8.926, 5.712, 9.845], [6.377, 8.821, 0.287], [0.166, 2.39, 11.114], [8.279, 9.122, 6.84], [10.994, 0.211, 3.981], [2.573, 6.609, 9.307], [10.171, 3.911, 10.724], [4.911, 6.523, 9.17], [2.884, 5.829, 11.438], [1.619, 9.238, 3.54], [9.862, 7.519, 9.543], [5.05, 6.543, 2.518], [10.268, 10.336, 1.313], [5.604, 9.443, 5.254], [2.924, 7.531, 2.893], [0.61, 4.789, 0.376], [0.517, 8.631, 1.438], [6.38, 5.727, 4.415], [7.006, 5.45, 0.485], [4.918, 8.974, 8.879], [1.016, 10.557, 2.139], [7.127, 8.771, 2.51], [4.798, 10.026, 0.314], [10.259, 5.229, 1.605], [9.918, 0.741, 0.067], [4.422, 8.076, 6.566], [7.45, 8.792, 9.215], [9.709, 3.764, 4.822], [4.973, 6.133, 0.63], [8.132, 4.37, 3.204], [8.196, 10.614, 3.865], [8.278, 5.674, 5.98], [8.947, 3.485, 8.974], [9.025, 0.217, 2.025], [9.409, 2.813, 1.889], [2.305, 9.344, 0.554], [9.9, 9.064, 5.088], [11.277, 2.833, 1.909]], "Si": [[7.066, 0.311, 10.372], [11.268, 0.272, 5.439], [4.725, 2.312, 9.949], [2.013, 0.5, 9.895], [0.912, 10.108, 7.427], [0.022, 5.643, 1.443], [2.502, 4.34, 3.111], [7.88, 0.088, 2.95], [0.91, 2.144, 2.074], [11.475, 7.819, 0.409], [10.627, 0.063, 10.614], [4.28, 2.949, 6.882], [5.874, 0.443, 7.594], [10.662, 8.761, 9.417], [1.54, 7.567, 8.891], [8.147, 3.012, 2.615], [9.038, 0.867, 7.95], [5.081, 5.074, 8.897], [6.816, 3.205, 7.253], [11.637, 7.147, 7.109], [3.77, 9.855, 8.545], [11.428, 4.676, 7.308], [9.61, 9.628, 6.436], [1.334, 2.867, 5.438], [7.16, 9.599, 1.266], [10.986, 2.904, 10.011], [2.839, 5.5, 6.243], [7.477, 6.209, 7.11], [4.069, 5.054, 0.196], [7.972, 10.109, 9.627], [2.947, 8.045, 6.329], [2.782, 2.332, 0.618], [2.331, 9.891, 4.657], [0.451, 5.849, 4.665], [1.675, 9.805, 10.95], [2.583, 0.33, 6.831], [4.053, 6.851, 3.56], [0.146, 1.676, 7.936], [9.972, 3.198, 6.171], [6.766, 4.136, 11.478], [5.417, 4.595, 4.391], [6.106, 1.839, 4.679], [8.21, 0.895, 5.573], [9.512, 9.396, 0.441], [6.594, 1.173, 0.701], [5.196, 3.303, 2.401], [3.254, 1.446, 4.265], [1.379, 0.062, 1.297], [5.035, 10.778, 5.505], [8.085, 4.521, 9.568], [4.187, 11.241, 11.425], [4.577, 0.106, 2.542], [2.235, 3.747, 9.176]]}}, "structure_relaxed_by_dft": {"cubic_cell_side_angstrom": 11.658, "positions_angstrom": {"C": [[0.48, 3.443, 8.611], [8.451, 2.32, 6.859], [6.4, 0.384, 5.803], [2.306, 8.912, 7.871], [5.736, 3.349, 5.727], [9.693, 10.09, 10.287], [10.396, 1.296, 9.157], [5.387, 0.874, 10.914], [3.661, 5.24, 4.445], [4.26, 11.085, 7.226], [6.407, 11.323, 1.874], [3.711, 11.137, 4.147], [6.837, 4.837, 8.196], [3.111, 10.662, 10.052], [3.584, 4.457, 7.79], [1.169, 4.674, 5.962], [5.06, 4.132, 10.562], [2.83, 2.229, 10.237], [6.716, 2.919, 1.318], [1.839, 2.571, 3.646], [11.463, 1.991, 6.086], [0.591, 8.375, 10.337], [1.315, 0.269, 8.202], [7.496, 0.017, 8.578], [7.807, 1.706, 3.894], [0.758, 11.442, 11.174], [3.258, 0.466, 1.156], [0.953, 5.48, 3.05], [9.62, 11.496, 6.348], [10.975, 8.976, 7.535], [2.922, 1.974, 6.066], [4.83, 1.76, 3.375], [5.418, 2.168, 8.173], [1.269, 10.914, 5.775], [3.6, 3.872, 1.556]], "H": [[8.35, 7.114, 7.959], [4.71, 7.849, 4.37], [2.113, 4.864, 10.118], [6.367, 7.065, 6.594], [8.958, 5.648, 9.826], [6.321, 8.762, 0.371], [0.212, 2.366, 11.101], [8.262, 9.088, 6.764], [11.002, 0.169, 3.968], [2.564, 6.585, 9.294], [10.171, 3.88, 10.744], [4.903, 6.538, 9.17], [2.811, 5.834, 11.453], [1.661, 9.197, 3.497], [9.851, 7.516, 9.535], [5.208, 6.45, 2.561], [10.247, 10.392, 1.273], [5.609, 9.436, 5.227], [3.021, 7.408, 2.673], [0.649, 4.82, 0.422], [0.52, 8.681, 1.405], [6.404, 5.727, 4.463], [6.953, 5.471, 0.524], [4.905, 8.938, 8.867], [1.032, 10.524, 2.135], [7.215, 8.814, 2.565], [4.797, 10.03, 0.321], [10.269, 5.223, 1.604], [9.916, 0.769, 0.051], [4.446, 8.079, 6.521], [7.409, 8.792, 9.246], [9.73, 3.769, 4.799], [4.926, 6.189, 0.603], [8.18, 4.397, 3.14], [8.156, 10.644, 3.942], [8.302, 5.735, 6.012], [8.873, 3.378, 9.072], [9.044, 0.202, 2.092], [9.412, 2.745, 1.861], [2.319, 9.303, 0.538], [9.929, 9.108, 5.039], [11.281, 2.869, 1.916]], "Si": [[7.061, 0.309, 10.384], [11.271, 0.268, 5.429], [4.719, 2.319, 9.959], [2.003, 0.49, 9.9], [0.912, 10.101, 7.422], [0.02, 5.69, 1.457], [2.49, 4.34, 3.143], [7.862, 0.087, 2.978], [0.892, 2.137, 2.069], [11.453, 7.841, 0.409], [10.622, 0.059, 10.612], [4.283, 2.954, 6.886], [5.869, 0.462, 7.595], [10.649, 8.766, 9.403], [1.542, 7.563, 8.893], [8.159, 3.019, 2.591], [9.036, 0.884, 7.944], [5.08, 5.083, 8.904], [6.814, 3.22, 7.256], [11.59, 7.104, 7.16], [3.773, 9.847, 8.535], [11.447, 4.657, 7.3], [9.595, 9.63, 6.4], [1.336, 2.859, 5.439], [7.163, 9.574, 1.279], [10.999, 2.886, 10.02], [2.863, 5.505, 6.239], [7.476, 6.244, 7.145], [4.026, 5.091, 0.196], [7.936, 10.117, 9.634], [2.968, 8.057, 6.303], [2.769, 2.341, 0.613], [2.33, 9.864, 4.636], [0.54, 5.918, 4.731], [1.682, 9.792, 10.939], [2.586, 0.32, 6.827], [4.114, 6.826, 3.488], [0.142, 1.668, 7.917], [9.973, 3.203, 6.156], [6.733, 4.158, 11.508], [5.443, 4.601, 4.397], [6.095, 1.845, 4.69], [8.207, 0.906, 5.572], [9.518, 9.392, 0.436], [6.596, 1.168, 0.687], [5.19, 3.312, 2.415], [3.249, 1.446, 4.273], [1.365, 0.042, 1.305], [5.044, 10.777, 5.505], [8.059, 4.488, 9.593], [4.175, 11.243, 11.421], [4.572, 0.103, 2.542], [2.232, 3.758, 9.173]]}}, "notes_on_the_results": {"known_limit": "A later test found that the cells of amorphous Si₄₁H₃₂C₂₇ at 2.045 g/cm³ (a packing of 90) have partly unmixed. On average, H is 55% of the atoms in a cell's richer half and 12% in the other, where a random mix would give about 39% and 26%. The means over the cells may therefore depend on their size, and needn't be a uniform film's. "}, "run_times": ["melt and quenches on learned NEPs in LAMMPS, and an anneal on PET-MAD-S 1.6, 6 runs (126 to 132 atoms): 7,404 to 9,165 s each on 4 vCPUs (AMD EPYC).", "r²SCAN+rVV10 relaxation in VASP, 6 runs (126 to 132 atoms): 636 to 1,867 s each on 16 vCPUs (AMD EPYC, Intel Xeon).", "r²SCAN response to a field in VASP, 4 runs (126 to 130 atoms): 499 to 2,961 s each on 16 vCPUs (AMD EPYC, Intel Xeon).", "r²SCAN+rVV10 force constants in VASP, 4 runs (126 to 130 atoms): 638 to 1,234 s each on 16 vCPUs (AMD EPYC, Intel Xeon).", "r²SCAN+rVV10 elastic constants in VASP, 6 runs (126 to 132 atoms): 880 to 1,543 s each on 16 vCPUs (AMD EPYC, Intel Xeon).", "HSE06 levels in VASP, 4 runs (126 to 130 atoms): 95 to 161 s each on 16 vCPUs (AMD EPYC, Intel Xeon).", "r²SCAN optical spectrum in VASP, 4 runs (126 to 130 atoms): 324 to 617 s each on 16 vCPUs (AMD EPYC, Intel Xeon)."]}